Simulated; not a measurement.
{"formula": "AmTe2O5Br", "space_group": "I4/mmm", "property": "magnetic ground state among collinear orders", "method": {"name": "r²SCAN+rVV10", "program": "dft", "known_error": "On compounds of Ce, Yb and the actinides in our tests, it told rightly whether a magnet has a net moment or is an antiferromagnet in 29 of 41, and gave moments to 30 of 43 that have no magnetic order."}, "notes": ["The moments are spins alone, and a site's is that within a sphere whose radius is about 0.4 of its atom's shortest bond.", "The values with spin–orbit coupling rest on a further run, with no atom moved and the spins started along c. All the others leave it out.", "Nearly all the compounds of Am from which the hull is built are copies of like elements' compounds, so a missing competing phase is likelier than usual.", "A partly filled 5f shell has several states in r²SCAN, and a calculation can end in one that is up to 0.1 eV per atom above the lowest, with another gap and another ranking of the magnetic orders. In our tests against measurement, r²SCAN bound trivalent americium too weakly, by about 0.8 eV for each Am atom, and tetravalent by 0.4. So it can make americium divalent where it really isn't.", "The moments on americium are the spins alone, without the orbital moment. In trivalent americium, the usual kind, the orbital moment cancels the spin, so americium may really have no moment.", "r²SCAN puts the filled 5f levels of americium too high and the empty ones too low, so the real gap may be much wider than r²SCAN's, as it was by 1.5 to 2 eV in our tests of three dioxides.", "The ground state's two gaps alone don't show whether spin–orbit coupling has inverted the bands.", "With spin–orbit coupling a gap in r²SCAN+rVV10 is usually too narrow, unless the bands are inverted, so it needn't be nearer the real one than the gap without."], "caution": "Some of these results are doubtful; see the notes after them.", "structure": {"cell": {"a": 5.397, "c": 18.525}, "sites": [["Am", "4d", 0, 0.5, 0.25], ["Te", "4e", 0, 0, 0.1055], ["Te", "4e", 0, 0, 0.3727], ["Br", "4c", 0, 0.5, 0], ["O", "4e", 0, 0, 0.2695], ["O", "16m", 0.2329, 0.2329, 0.1574]], "relaxed_in": "r²SCAN+rVV10", "starting_structure": "a guess, made by putting other elements into another crystal's structure, with its cell estimated from like compounds, by learned potentials and a fit to DFT's volumes"}, "values": {"magnetic_order": "antiferromagnetic", "kind_of_order_is_decided_in_this_method": true, "net_moment_μB_per_formula_unit": 0.0, "site_moments_μB": {"Am": [5.64, -5.64]}, "with_spin_orbit": {"sizes_of_spin_moments_μB": {"Am": 5.47}}, "without_it_on_the_same_k_points": {"sizes_of_spin_moments_μB": {"Am": 5.64}}, "list_of_orders": [{"order": "spins opposed in all of the Am–Am pairs at 3.82 Å, none at 5.40 Å and none at 9.26 Å", "energy_meV_per_magnetic_atom": -2.2}, {"order": "the ground state's order (spins opposed in all of the Am–Am pairs at 3.82 Å, none at 5.40 Å and all at 9.26 Å)", "energy_meV_per_magnetic_atom": -2.1}, {"order": "spins opposed in half of the Am–Am pairs at 3.82 Å, half at 5.40 Å and half at 9.26 Å", "energy_meV_per_magnetic_atom": -0.5}, {"order": "spins opposed in half of the Am–Am pairs at 3.82 Å, all at 5.40 Å and none at 9.26 Å", "energy_meV_per_magnetic_atom": -0.2}, {"order": "parallel spins", "energy_meV_per_magnetic_atom": 0}]}, "ground_state": {"method": "r²SCAN+rVV10", "program": "dft", "energy_above_hull_meV_per_atom": 0}, "notes_on_the_results": {"notes": ["By their coarse meshes of k-points, the list's energies can be several meV off.", "Spins are opposed in all of the Am–Am pairs at 3.82 Å and in none at 5.40 Å. The spins form alternating (101) layers, 2.6 Å apart. The pairs that O bridges at over 140° are Am–O–Am at 5.40 Å (165°), all parallel.", "This is the lowest state found from seven collinear starts. The list's distances and energies, per Am, are from rougher runs with fewer k-points, on the structure relaxed from parallel spins. With the full k-points, and relaxed only where that promised a gain, this state lies 2.1 meV per Am below parallel spins. Relaxing this order promised next to no gain, so its structure is the one to which the parallel start relaxed. The list leaves out further states, from −0.1 up."]}}